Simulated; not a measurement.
{"material": "P-6m2 MoP(10-11) on P6₃/mmc Os(10-11)", "family": "joints between two conductors", "design": {"substrate": "Os", "film": "MoP", "fit": 1}, "method": "One abrupt interface between two stoichiometric slabs in vacuum, at 0 K, with the film strained to the substrate. Indices are on the axes of each space group's standard setting. Each crystal was relaxed beforehand in r²SCAN+rVV10 in VASP. The learned potential PET-MAD ranked its faces and endings, and with D3 chose the arrangement, and but for magnetic metals and some other magnets set the film's thinning and inner displacements and each slab's far face, which DFT holds as they are. r²SCAN+rVV10 in our DFT code (PAW, 480 eV, dipole correction) relaxed up to 6 Å on each side of the interface, and the same atoms of each slab alone, for up to three pairs of endings. The values are those of the pair with the highest work of separation less the cost of its two cuts, which is the potential's less what the bare slabs gain in DFT.", "check_against_measurements": {"summary": "The works were compared with published values for 30 pairs. The 6 pairs of solid elements, whose values rest on estimated surface energies, were 0.27 J/m² off (root mean square), but the 24 of a metal on a carbide, nitride or boride, mostly measured as liquid drops and then raised by 28% (the median by which the solid metals' calculated surface energies exceed their liquids' measured surface tensions), were 1.3 J/m² too high on average, and their differences hardly beat predicting none (1.15 against 1.26 J/m²). The work functions of 41 faces, nearly all of elements, were 0.31 eV off, and 0.11 eV too low on average. Works between other compounds, and the distance, are unchecked. About a fifth of the library was added after this comparison: most of its magnets, ordered alloys and semimetals, every crystal of over 24 atoms, and those with Pr, Nd or a noble gas.", "properties": {"work of separation": {"bar": "missed, with an error in a change of 1.18 J/m², against a bar of 0.45 and 1.44 for predicting no change", "least_change_taken_as_resolved": "1.45 J/m²"}, "contact potential": {"bar": "missed, with an error in a change of 0.41 eV, against a bar of 0.30 and 0.82 for predicting no change", "least_change_taken_as_resolved": "0.45 eV"}}}, "warnings": ["Nothing tests how far the two crystals would react in time, or whether this interface could be grown. Other faces, endings or oxygen contents can give very different values."], "substrate": {"formula": "Os", "space_group": "P6_3/mmc", "lattice_lengths_A": [2.728, 2.728, 4.315], "face": "(10-11)", "cells_in_the_ending": 1, "outer_planes_before_relaxing": "Os, Os at 0.3 Å, Os at 2.1 Å, Os at 2.4 Å", "bare_work_function_eV": 5.4}, "film": {"formula": "MoP", "space_group": "P-6m2", "lattice_lengths_A": [3.229, 3.229, 3.18], "face": "(10-11)", "cells_in_the_ending": 1, "outer_planes_before_relaxing": "Mo, P at 0.4 Å, Mo at 2.1 Å, P at 2.5 Å", "on_the_relaxed_bare_face": "each element's outermost atom lies at a depth of 0.0 Å for Mo and 0.1 Å for P", "note": "The lattice lengths are the unstrained crystal's, and the bare levels the strained film's.", "bare_work_function_eV": 4.23}, "fit": "3 cells of MoP(10-11) on 3 of Os(10-11), with [01-1-1] along [1-10-1], in 40.3 Å² and 72 atoms; the film is strained by +1.6% and −3.4% in the plane and +0.7% along its normal", "values": {"work_of_separation_J_per_m2": 5.1, "shortest_distance_across_A": 2.38, "contact_potential_eV": -1.17}, "standard_errors": {}, "definitions": {"work_of_separation_J_per_m2": "The energy to part the interface into two relaxed slabs, with the film still strained.", "shortest_distance_across_A": "The shortest distance between an atom of the substrate and one of the film.", "contact_potential_eV": "The film's work function less the substrate's, on the bare faces that join."}, "search": ["the learned potential PET-MAD, with D3's dispersion, relaxed 32 placings, and has a work of separation of 4.96 J/m² for this one", "Os ends, before relaxing and in one cell of its face, in Os, Os at 0.3 Å, Os at 2.1 Å, Os at 2.4 Å", "MoP ends, before relaxing and in one cell of its face, in Mo, P at 0.4 Å, Mo at 2.1 Å, P at 2.5 Å"], "other_endings": [], "bonding": "shortest distance across 2.38 Å (Mo–Os, the film's atom first); contacts within 1.17 times their covalent radii and 0.7 Å of both atoms' shortest: Mo–Os 22.4 per nm² at 2.38–3.11 Å, P–Os 14.9 per nm² at 2.40–2.83 Å", "structure": {"cell_A": [[-4.093, -4.919, 0.0], [4.093, -4.919, 0.0], [0.0, 0.0, 38.4]], "symbols": "Os Os Os Os Os Os Os Os Os Os Os Os Os Os Os Os Os Os Os Os Os Os Os Os Os Os Os Os Os Os Os Os Os Os Os Os P Mo P Mo P Mo P Mo P Mo P Mo P Mo P Mo P Mo P Mo P Mo P Mo P Mo P Mo P Mo P Mo P Mo P Mo", "substrate_atoms": 36, "positions_from_the_learned_potential_A": [[2.73, -5.08, 7.44], [0.0, -2.39, 7.73], [-1.36, -3.98, 9.42], [2.73, -6.25, 9.73], [-0.0, -2.83, 11.5], [0.0, -0.18, 11.86], [-1.36, -1.7, 13.58], [0.0, -3.98, 13.92], [-0.0, -0.53, 15.61], [-1.35, -2.84, 16.03], [0.0, -4.4, 17.74], [0.07, -1.68, 17.96], [-2.73, -5.08, 7.44], [-1.36, -7.31, 7.73], [1.37, -3.98, 9.42], [-2.73, -6.25, 9.73], [-1.36, -7.74, 11.5], [-1.36, -5.1, 11.86], [1.37, -1.7, 13.56], [2.72, -3.97, 13.92], [-1.36, -5.48, 15.68], [1.35, -2.85, 15.98], [2.71, -4.41, 17.66], [-1.38, -6.7, 18.03], [0.0, -5.08, 7.44], [1.37, -7.31, 7.73], [0.0, -8.9, 9.42], [0.0, -6.25, 9.73], [1.36, -7.74, 11.5], [1.37, -5.1, 11.86], [-0.0, -6.63, 13.58], [-2.72, -3.98, 13.91], [1.34, -5.51, 15.68], [0.01, -7.76, 16.02], [-2.71, -4.37, 17.77], [1.36, -6.64, 18.15], [2.43, -3.98, 30.96], [0.06, -3.98, 30.43], [0.69, -5.62, 28.8], [2.44, -3.98, 28.42], [3.03, -5.62, 26.69], [0.68, -5.62, 26.32], [1.28, -3.98, 24.57], [3.02, -5.61, 24.22], [-0.47, -5.61, 22.55], [1.27, -3.97, 22.11], [2.0, -5.62, 20.22], [-0.53, -2.53, 20.16], [-1.67, -5.62, 30.96], [0.06, -0.7, 30.43], [0.69, -2.34, 28.8], [-1.65, -5.62, 28.42], [-1.06, -7.26, 26.69], [0.68, -2.34, 26.32], [-2.82, -5.62, 24.57], [-1.08, -7.27, 24.23], [-0.48, -2.35, 22.54], [-2.84, -5.64, 22.09], [1.83, -2.29, 20.19], [-0.47, -8.77, 20.01], [-1.67, -2.34, 30.96], [0.06, -7.26, 30.43], [0.69, -8.9, 28.8], [-1.65, -2.34, 28.42], [-1.06, -3.98, 26.69], [0.68, -8.9, 26.32], [1.27, -7.26, 24.57], [-1.08, -3.99, 24.25], [-0.46, -8.89, 22.45], [1.26, -7.25, 22.13], [-2.25, -4.1, 20.16], [-0.39, -5.62, 20.18]], "relaxed_positions_A": [[2.73, -5.08, 7.44], [0.0, -2.39, 7.73], [-1.36, -3.98, 9.42], [2.73, -6.25, 9.73], [-0.0, -2.83, 11.5], [0.0, -0.18, 11.86], [-1.36, -1.7, 13.58], [0.0, -3.97, 13.92], [-0.0, -0.53, 15.63], [-1.36, -2.83, 16.04], [0.02, -4.37, 17.65], [0.07, -1.7, 17.94], [-2.73, -5.08, 7.44], [-1.36, -7.31, 7.73], [1.37, -3.98, 9.42], [-2.73, -6.25, 9.73], [-1.36, -7.74, 11.5], [-1.36, -5.1, 11.86], [1.37, -1.71, 13.56], [2.73, -3.97, 13.92], [-1.36, -5.46, 15.65], [1.38, -2.85, 15.96], [2.71, -4.39, 17.68], [-1.39, -6.66, 18.01], [0.0, -5.08, 7.44], [1.37, -7.31, 7.73], [0.0, -8.9, 9.42], [0.0, -6.25, 9.73], [1.36, -7.74, 11.5], [1.37, -5.1, 11.86], [0.0, -6.62, 13.58], [-2.72, -3.98, 13.91], [1.35, -5.52, 15.68], [-0.0, -7.75, 16.02], [-2.71, -4.35, 17.77], [1.34, -6.64, 18.22], [2.37, -3.54, 30.96], [0.01, -3.53, 30.43], [0.63, -5.17, 28.8], [2.38, -3.54, 28.42], [2.98, -5.17, 26.69], [0.63, -5.18, 26.32], [1.2, -3.53, 24.57], [2.94, -5.16, 24.23], [-0.54, -5.16, 22.5], [1.2, -3.51, 22.08], [1.82, -5.11, 20.06], [-0.62, -1.91, 20.21], [-1.72, -5.18, 30.96], [0.01, -0.25, 30.43], [0.63, -1.89, 28.8], [-1.71, -5.18, 28.42], [-1.12, -6.81, 26.69], [0.63, -1.9, 26.32], [-2.89, -5.18, 24.58], [-1.16, -6.82, 24.22], [-0.55, -1.9, 22.58], [-2.9, -5.2, 22.09], [1.76, -1.88, 20.2], [-0.52, -8.37, 20.02], [-1.72, -1.9, 30.96], [0.01, -6.81, 30.43], [0.63, -8.45, 28.8], [-1.71, -1.9, 28.42], [-1.12, -3.53, 26.69], [0.63, -8.46, 26.32], [1.2, -6.81, 24.57], [-1.15, -3.55, 24.24], [-0.53, -8.45, 22.46], [1.19, -6.8, 22.13], [-2.3, -3.57, 20.11], [-0.55, -5.2, 20.09]], "largest_force_eV_per_A": 0.027}, "run_times": ["structure search with the learned potential PET-MAD and D3 (72 atoms): 90 s on 16 vCPUs (Intel Xeon).", "r²SCAN+rVV10 relaxation of a slab in our DFT code, 3 runs (36 to 72 atoms): 100 to 1,046 s each on 16 vCPUs (AMD EPYC).", "r²SCAN+rVV10 single point of a slab in our DFT code, 3 runs (36 to 72 atoms): 32 to 154 s each on 16 vCPUs (AMD EPYC, Intel Xeon)."]}